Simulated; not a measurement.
{"material": "amorphous Ta₆₉Si₂₃Al₈ oxide", "nominal_atomic_percent": {"Al": 2.42, "O": 69.74, "Si": 6.96, "Ta": 20.88}, "how_its_cells_were_made": "The learned potential PET-MAD-S 1.6 cooled 6 melts of about 101 atoms (starting temperature 4200 to 4500 K) at 93 to 98 K/ps, with its pressure corrected to DFT's, to 45% of their starting temperature, and then to 300 K in a few ps. VASP, in r²SCAN+rVV10 without spin, then relaxed each glass's atoms and volume at 0 K. Springs kept the hot anions from pairing. So fast a quench leaves more disorder than a real glass has, and the composition may really crystallise or unmix.", "cell": "Number 5 of 6. One cell's values scatter about the glass's.", "atoms_in_the_cell": {"Al": 2, "O": 72, "Si": 7, "Ta": 22}, "structure": {"method": "A learned potential's quench, last relaxed in r²SCAN+rVV10 by our DFT code.", "cubic_cell_side_angstrom": 11.261, "positions_angstrom": {"Al": [[10.11, 7.06, 0.43], [1.5, 0.96, 10.2]], "O": [[1.16, 5.55, 7.0], [1.68, 10.47, 10.66], [9.86, 6.32, 7.69], [7.55, 10.15, 2.51], [1.75, 5.01, 1.28], [10.74, 10.56, 5.72], [5.4, 10.51, 9.32], [3.93, 5.47, 6.03], [1.35, 0.81, 6.56], [4.47, 6.39, 3.58], [10.81, 5.63, 4.66], [7.81, 11.05, 8.0], [6.38, 5.92, 7.0], [4.62, 8.16, 10.2], [0.16, 8.1, 6.36], [0.02, 6.2, 10.61], [7.95, 11.22, 10.68], [2.76, 1.18, 8.97], [1.47, 9.72, 1.94], [9.01, 9.09, 6.71], [11.05, 8.71, 0.11], [6.47, 4.93, 4.57], [3.31, 9.67, 7.58], [3.09, 2.28, 5.01], [6.83, 3.17, 6.5], [8.98, 8.72, 9.34], [10.51, 3.66, 8.05], [2.55, 3.3, 7.29], [4.71, 9.53, 4.02], [3.58, 6.88, 8.22], [0.33, 8.97, 8.84], [4.02, 0.11, 5.74], [6.15, 6.18, 0.12], [9.23, 1.09, 5.04], [10.79, 8.82, 3.84], [0.42, 1.25, 3.64], [1.82, 9.49, 4.93], [5.2, 4.38, 2.02], [3.25, 0.59, 2.8], [4.81, 1.53, 7.7], [7.86, 3.07, 3.8], [1.23, 1.38, 0.73], [9.5, 1.98, 0.84], [6.48, 8.48, 8.3], [2.06, 5.56, 3.72], [4.72, 8.12, 6.21], [6.88, 8.95, 11.22], [9.97, 1.17, 7.34], [10.36, 11.07, 1.95], [7.43, 3.83, 0.69], [4.17, 9.41, 1.26], [11.05, 3.59, 2.45], [2.35, 4.96, 9.57], [6.43, 8.02, 2.16], [6.86, 7.72, 4.75], [5.23, 2.16, 3.49], [0.04, 1.57, 9.56], [4.67, 4.31, 8.43], [11.04, 6.81, 1.98], [8.74, 6.07, 0.18], [7.39, 4.81, 9.51], [3.0, 3.26, 2.65], [2.1, 7.9, 10.53], [9.11, 8.41, 1.42], [6.1, 2.07, 10.11], [8.85, 4.53, 5.88], [0.02, 3.22, 5.62], [7.24, 10.53, 5.28], [3.76, 0.69, 11.24], [8.77, 2.33, 9.45], [6.8, 1.53, 1.44], [3.61, 6.52, 0.95]], "Si": [[3.61, 2.04, 3.52], [7.57, 3.88, 5.2], [7.6, 8.95, 1.42], [0.25, 9.22, 5.24], [0.98, 9.04, 10.29], [7.46, 5.23, 11.09], [10.17, 2.18, 8.63]], "Ta": [[3.46, 5.13, 2.43], [4.71, 0.96, 9.49], [5.12, 7.68, 0.62], [6.4, 4.38, 7.97], [11.12, 1.39, 5.44], [2.97, 10.79, 1.26], [11.06, 1.75, 1.86], [10.64, 4.85, 6.56], [0.33, 5.33, 3.03], [7.42, 9.77, 9.37], [6.52, 3.06, 2.44], [10.89, 9.35, 2.04], [2.89, 5.14, 7.61], [6.55, 9.36, 3.99], [7.86, 1.77, 11.05], [3.06, 1.59, 6.82], [10.16, 8.12, 7.83], [4.56, 8.43, 8.3], [5.41, 6.38, 5.22], [1.81, 6.04, 10.92], [3.56, 9.65, 5.62], [8.78, 11.0, 6.36]]}}, "density": {"method": "The volume that VASP's r²SCAN+rVV10 gave after the learned potential's quench.", "known_error": "It was 4% from the measured density (root mean square) in 45 oxide glasses and dense films.", "g_per_cm3": 6.26}, "thermal_conductivity": {"method": "Calculated by the harmonic theory of Allen and Feldman, in r²SCAN+rVV10 without spin, by our plane-wave PAW DFT code. That relaxed the cell's atoms again at its volume, to 0.003 eV/Å, and found its force constants by perturbation theory, at 500 eV and Γ. They were interpolated to 4×4×4 wavevectors, with the long-ranged forces of the Born charges. A mode's diffusivity sums its couplings to the others by the heat flux, and we gave that sum's delta function a Gaussian's standard deviation of 1.2 meV, which is four spacings of the lower half of the modes. The modes have Bose–Einstein statistics, and the structure is frozen at every temperature. Anharmonicity, the long free paths of sound waves, any electrons' heat and a film's interfaces are left out.", "known_error": "It usually reads low, and it failed its check on films. For about 55 bulk oxide glasses at room temperature, it gave a median 0.8 of the measured value, and 0.65 to 1.1 for eight in ten. About a quarter of those were measured as diffusivities, which we multiplied by our own heat capacities. For 19 oxide and nitride films the median was 0.8 too, but that range was 0.5 to 1.6, and it predicted the changes between one laboratory's films no better than assuming none. In–Zn and In–Ga–Zn oxides read 0.45 to 0.75, and no oxide of Hf or Zr could be checked. Other temperatures are nearly unchecked, and the cold values can be much lower still, as Si₃N₄'s was at 100 K.", "at_300_k_w_per_m_k": 0.607, "along_x_y_and_z_at_300_k_w_per_m_k": [0.639, 0.542, 0.639], "by_temperature_w_per_m_k": {"100 K": 0.32, "150 K": 0.427, "200 K": 0.504, "250 K": 0.562, "300 K": 0.607, "400 K": 0.669, "500 K": 0.708, "600 K": 0.732}}, "dielectric_response": {"method": "Perturbation theory in r²SCAN+rVV10 by our DFT code, on a shifted 2×2×2 mesh, with the ions' part from the harmonic modes at Γ. One soft mode can dominate that part in a cell.", "known_error": "These weren't themselves checked against measurements. In 356 oxide cells both constants were a median 2% above those of a method in VASP, whose static constant erred by about 25% against measured oxides. That one was 1.6 to 1.8 times too high for five of nine films with much La or Zr, and only 0.4 to 0.6 of the four highest measured constants, those of Nb₂O₅, SrTa₂O₆, LaLuO₃ and a bismuth borate.", "electronic_dielectric_constant": 3.71, "static_dielectric_constant": 12.6, "mean_born_charges_e": {"Al": 3.18, "O": -2.27, "Si": 3.84, "Ta": 5.93}}, "run_times": ["r²SCAN+rVV10 relaxation, perturbation theory with a field and Allen–Feldman sums in our DFT code (103 atoms): 632 s on 16 vCPUs (AMD EPYC)."]}